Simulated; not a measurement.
{"formula": "Yb5Ru19P12", "space_group": "P-62m", "property": "Bader charges", "method": {"name": "r²SCAN, with Bader's analysis of the density", "program": "our DFT code", "known_error": "In our tests on over 100 crystals, our DFT code's and VASP's mean charges of an element differed by 0.01 e in the median, and by about 0.3 e at most, in perchlorates, where our DFT code's match a calculation with all the electrons."}, "notes": ["Sites are numbered by element in the order of the structure's list, and are given only where an element's atoms differ by 0.05 e or more.", "A Bader charge is not an oxidation state: in a salt it's usually smaller, and in an alloy it also counts how the atoms share the space.", "Our own script averages the atoms' charges, and gives any maximum of the density on a bond between two like atoms of a non-metal or metalloid to those atoms.", "Electrons between the atoms, as in an electride, count as an atom's unless the density has a maximum there.", "The values leave out spin–orbit coupling.", "The remaining notes are on the crystal's structure and ground state.", "r²SCAN binds trivalent Yb too weakly, by about 0.6 eV for each Yb atom beyond its usual error, and divalent YbCl₂ by 0.4, in our tests against measurement. It also puts Yb's filled 4f levels too high, which narrows the gap of a compound of divalent Yb or closes it."], "caution": "The crystal's structure or ground state is in some doubt; see the notes after the results.", "structure": {"cell": {"a": 12.431, "c": 3.955}, "sites": [["Yb", "2c", "1/3", "2/3", 0], ["Yb", "3g", 0.1823, 0, 0.5], ["Ru", "1a", 0, 0, 0], ["Ru", "3f", 0.5549, 0, 0], ["Ru", "3g", 0.7164, 0, 0.5], ["Ru", "6j", 0.1852, 0.807, 0], ["Ru", "6k", 0.1252, 0.4918, 0.5], ["P", "3f", 0.3737, 0, 0], ["P", "3f", 0.8149, 0, 0], ["P", "6k", 0.172, 0.6942, 0.5]], "relaxed_in": "r²SCAN", "starting_structure": "a calculated one from the Materials Project"}, "values": {"mean_charges_e": {"Yb": 1.54, "Ru": -0.15, "P": -0.4}, "charges_of_unlike_sites_e": {"Ru1": -0.78, "Ru2": 0.11, "Ru3": -0.17, "Ru4": -0.19, "Ru5": -0.14, "P1": -0.38, "P2": -0.52, "P3": -0.34}, "mean_basin_volumes_Å3": {"Yb": 14.1, "Ru": 15.4, "P": 13.8}}, "ground_state": {"method": "r²SCAN", "program": "our DFT code", "energy_above_hull_meV_per_atom": 0, "magnetic_order": "ferromagnetic", "kind_of_order_is_decided_in_this_method": false}, "notes_on_the_results": {"notes": ["The remaining notes are on the crystal's structure and ground state.", "The magnetic order is undecided, since the lowest states are too close to rank with confidence. DFT often gives a metal weak moments that the real one lacks, so this one's may not be real.", "Spin–orbit coupling takes the ground state's density of states at the Fermi level from 0.96 to 1.28 per eV per atom. So large a change may come from a sharp peak, and is then unreliable.", "Spin–orbit coupling takes the ground state's largest spin moment from 0.38 to 0.26 μB."]}, "run_times": {"this_property": ["Our DFT code, r²SCAN single point with Bader charges, with its SCF unconverged (36 atoms, 224 k-points, spin-polarised): 41 min on 16 vCPUs (Intel Xeon).", "Our DFT code, r²SCAN single point with Bader charges (36 atoms, 224 k-points, spin-polarised): 46 min on 32 vCPUs (Intel Xeon).", "Together these used 35 vCPU-hours."]}}